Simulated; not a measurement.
{"formula": "La3Os2O10", "space_group": "C2/m", "property": "altermagnetism and spin splitting", "method": {"name": "r²SCAN", "program": "dft", "known_error": "Its classing of a given order agreed with a second analysis for all 137 antiferromagnets in our tests, so it is as sure as the calculated order and structure."}, "notes": ["The values leave out spin–orbit coupling.", "The remaining notes are on the crystal's structure and ground state.", "The magnetic orders were compared without spin–orbit coupling, which is strong on Os, and can change which is lowest.", "r²SCAN can choose the wrong magnetic order, or give one to a crystal that really has none."], "caution": "The crystal's structure or ground state is in some doubt; see the notes after the results.", "values": {"is_altermagnet": false, "largest_spin_moment_within_a_sphere_μB": 0.67}, "structure": {"cell": {"a": 7.908, "b": 7.972, "c": 6.967, "beta": 115.77}, "sites": [["La", "2a", 0, 0, 0], ["La", "4h", 0, 0.2576, 0.5], ["Os", "4i", 0.3674, 0, 0.8232], ["O", "4i", 0.0974, 0, 0.7174], ["O", "4i", 0.3255, 0, 0.5258], ["O", "4i", 0.3587, 0, 0.1033], ["O", "8j", 0.1383, 0.263, 0.2113]], "relaxed_in": "r²SCAN", "starting_structure": "a measured one from the Crystallography Open Database"}, "ground_state": {"method": "r²SCAN", "program": "dft", "energy_above_hull_meV_per_atom": 0, "magnetic_order": "antiferromagnetic"}, "notes_on_the_results": {"notes": ["In the calculated order, spins are opposed in half of the Os–Os pairs at 5.61 Å and in none at 6.97 Å. The real crystal's pattern can be another.", "It isn't an altermagnet, since a translation takes one spin's atoms to the other's, which makes the two spins' bands the same at every k-point. None of the orders that were searched is one.", "The remaining notes are on the crystal's structure and ground state.", "In its magnetic order, a distortion shifts atoms by up to 0.03 Å, which is averaged out in the structure that is given.", "Without a U, the gap in r²SCAN of a compound with moments on an open d shell can be several times too narrow."]}}